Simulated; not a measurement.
{"formula": "V2O2(CN2)", "space_group": "P-3m1", "property": "magnetic ground state among collinear orders", "method": {"name": "r²SCAN", "program": "dft", "known_error": "On insulators without a U in our tests, it told rightly whether a magnet has a net moment or is an antiferromagnet in 124 of 135, missed measured ordered moments by 0.4 μB on average, and gave an order to 9 of 22 that really have none. Its competing phases and elements may have used any of our builds. Put on one zero, their energies agreed within 0.13 meV per atom in nine of ten, but about one magnetic run in fifty ended in another state."}, "notes": ["The moments are spins alone, and a site's is that within a sphere whose radius is about 0.4 of its atom's shortest bond."], "caution": "Some of these results are doubtful; see the notes after them.", "values": {"magnetic_order": "ferromagnetic", "kind_of_order_is_decided_in_this_method": true, "net_moment_μB_per_formula_unit": 4.0, "magnetisation_T": 0.66, "site_moments_μB": {"V": 1.55}, "list_of_orders": [{"order": "parallel spins", "energy_meV_per_magnetic_atom": 0}, {"order": "spins opposed in none of the V–V pairs at 3.26 Å and all at 5.38 Å", "energy_meV_per_magnetic_atom": 2.1}, {"order": "spins opposed in 28% of the V–V pairs at 3.26 Å and 1/3 at 5.38 Å", "energy_meV_per_magnetic_atom": 15.7}, {"order": "spins opposed in 1/3 of the V–V pairs at 3.26 Å and none at 5.38 Å", "energy_meV_per_magnetic_atom": 23}]}, "structure": {"cell": {"a": 3.264, "c": 7.698}, "sites": [["V", "2d", "1/3", "2/3", 0.3273], ["C", "1a", 0, 0, 0], ["O", "2d", "1/3", "2/3", 0.597], ["N", "2c", 0, 0, 0.159]], "relaxed_in": "r²SCAN", "starting_structure": "a calculated one from the Alexandria database"}, "ground_state": {"method": "r²SCAN", "program": "dft", "energy_above_hull_meV_per_atom": 124}, "notes_on_the_results": {"notes": ["By their coarse meshes of k-points, the list's energies can be several meV off.", "This is the lowest state found from 11 collinear starts. The list's distances and energies, per V, are from rougher runs with fewer k-points, on the structure relaxed from parallel spins. With the full k-points, and relaxed only where that promised a gain, the best other state lies 2.1 meV per V higher. The list leaves out further states, from +26 up.", "Without a U, the gap in r²SCAN of a compound with moments on an open d shell can be several times too narrow."]}}